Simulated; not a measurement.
{"material": "amorphous SiO₂/largely crystalline HfO₂ with an oxide layer of 75% Lu and 25% Rb", "family": "dipole layers between amorphous silica and largely crystalline hafnia", "design": {"dopant": "Rb", "codopant": "Lu", "share": 75}, "added_cations_1e14_per_cm2": {"Lu": 5.44, "Rb": 1.81}, "method": "Learned potentials made this structure. NEP89 quenched the two films, and PET-MAD relaxed them, and then, with every mass set to 25 u, melted the middle of the stack at 5000 K, held it at 3200 K for 4.5 ps, cooled it to 1400 K in 9 ps and then to 100 K, and relaxed it. r²SCAN at 500 eV (PAW, Γ point, dipole correction) then relaxed it for up to 12 steps, towards 0.12 eV/Å. Atoms tagged 0 stayed where the potentials put them, and those tagged 2 moved as one body. The undoped stacks' and crystalline oxides' values were calculated beforehand in the DFT code, with the same PAW files. A threshold shift is the vacuum step of a blank, which is the same stack with a layer of HfO₂, less this stack's.", "check_against_measurements": "This method missed its check: for six elements, differences between mean shifts were 0.32 V off, where 0.25 was allowed and predicting no change gives 0.44. That supports a large change's direction, and not its size. The other quantities are unchecked. No measured shift was compared for Lu. No measured shift was compared for Rb.", "limits": "There is no silicon channel, gate metal or fixed charge, and the layer was put at the interface by hand. The potentials have no explicit long-range electrostatics. PET-MAD's energies favour large dipoles more than r²SCAN's do, so it probably exaggerates differences between layers. The slab's free faces can set its gap. The melt's height is fixed by an assumed volume for each oxide, which the added thickness mostly repeats.", "note": "This is one small glass. Its step scatters from glass to glass by 0.6 to 1.2 V, depending on the layer, so only the mean of many is a prediction. A state's shares are as the DFT code divides it among the atoms, and another division would give other shares.", "zero_of_the_shifts": "The blank only adds HfO₂ to HfO₂, which should shift nothing, yet its vacuum step lies 0.26 ± 0.05 V from that of the stack with no layer, for an unknown cause. So the zero of these shifts is unsure by about that much, and those from the blank were mostly more negative than the measured ones.", "threshold_shift_of_all_cells_V": {"mean": -0.663, "standard_error": 0.092, "cells": 127, "mean_from_the_stack_with_no_layer": -0.401}, "r2SCAN": {"vacuum_step_hafnia_less_silica_eV": -0.045, "slab_gap_eV": 2.648, "highest_filled_state_shares": {"O": 0.9, "Si": 0.03, "Hf": 0.0, "Lu": 0.07, "Rb": 0.0}, "lowest_empty_state_shares": {"O": 0.52, "Si": 0.47, "Hf": 0.0, "Lu": 0.0, "Rb": 0.01}, "threshold_shift_V": -1.595, "largest_force_left_eV_per_angstrom": 0.074, "dopants": {"Lu": {"effective_coordination_number": 4.8, "oxygen_bond_angstrom": 2.184, "share_of_its_oxygens_on_Si": 0.42, "share_of_its_oxygens_on_Hf": 0.54}, "Rb": {"effective_coordination_number": 5.41, "oxygen_bond_angstrom": 3.042, "share_of_its_oxygens_on_Si": 0.62, "share_of_its_oxygens_on_Hf": 0.54}}, "Si_O_Si_bridges": 41, "oxygens_on_one_Si": 13, "O_O_bonds": 0}, "HSE06_on_that_structure": {"vacuum_step_hafnia_less_silica_eV": -0.157, "slab_gap_eV": 3.811}, "structure_from_the_learned_potentials": {"cell_angstrom": [10.5, 10.5, 29.0], "elements": "O O Si O Si O Si O O O O Si O Si O O Si O O O O O O Si O O O O Si O O O Si Si Si O O Si O O Si O Si O O Si Si O O Si O Si Si O Si Si O O O O O O O O O O O Si O O Si Si O O Hf Hf O O O Hf Hf O O O O Hf Hf O Hf O Hf Hf O O O O O O O Hf Hf O O O O O O O O O Hf Hf O O O Hf Hf O O Hf O Hf O O O O Hf O Hf Hf O Hf Hf O O O O O Hf O Hf O O O Lu Rb O O Lu O Lu O O O Lu O O Lu O O Rb Lu", "tags": "000011001110110101010000001100001000010110110011101011110100011001001010111221221112122122212111212211112111122112121222212221112221122212121221111111111111111111", "positions_angstrom": [[2.664, 7.051, 7.413], [5.564, 3.476, 7.884], [6.219, 0.589, 6.914], [2.446, 10.055, 8.824], [4.869, 6.474, 12.921], [8.192, 0.228, 10.438], [6.163, 3.412, 6.383], [1.375, 8.033, 5.38], [2.142, 10.444, 13.114], [5.92, 5.633, 13.824], [3.83, 9.164, 11.407], [8.824, 4.387, 7.202], [5.543, 7.182, 11.558], [4.919, 2.274, 11.302], [7.292, 1.156, 8.026], [9.871, 2.104, 11.664], [5.41, 6.345, 5.89], [4.073, 7.395, 9.563], [6.736, 7.254, 5.581], [0.137, 0.145, 9.879], [0.376, 8.959, 7.631], [8.032, 5.595, 7.881], [9.531, 3.603, 8.442], [0.558, 3.048, 8.464], [3.46, 4.846, 8.462], [6.916, 9.828, 6.179], [4.401, 7.777, 13.866], [6.023, 1.613, 10.314], [0.179, 8.973, 6.033], [4.008, 6.889, 5.196], [3.392, 2.081, 8.484], [5.607, 4.732, 5.566], [9.638, 0.629, 11.086], [7.649, 8.38, 6.372], [3.836, 6.4, 8.34], [9.908, 4.815, 6.061], [5.872, 1.86, 5.917], [3.526, 10.432, 12.375], [5.21, 6.528, 7.489], [0.84, 8.197, 10.108], [5.981, 8.608, 16.953], [7.77, 8.082, 7.982], [4.936, 8.352, 10.572], [9.076, 6.871, 10.092], [9.162, 8.438, 5.734], [3.307, 0.58, 7.862], [8.369, 6.86, 8.74], [6.366, 7.146, 16.452], [9.874, 10.293, 12.453], [0.934, 4.253, 5.955], [0.789, 5.771, 11.092], [4.21, 3.451, 8.748], [6.849, 0.423, 9.618], [4.772, 10.438, 13.486], [0.94, 9.482, 9.116], [5.436, 9.032, 14.034], [0.987, 2.714, 5.334], [4.345, 3.541, 10.38], [1.383, 4.032, 7.485], [1.86, 5.415, 5.322], [4.829, 0.07, 7.61], [1.261, 3.089, 9.866], [5.524, 9.503, 15.63], [2.594, 0.757, 6.407], [7.766, 3.491, 6.402], [3.639, 5.46, 12.617], [0.278, 0.039, 5.526], [2.464, 6.873, 5.793], [6.007, 9.445, 9.866], [0.528, 1.597, 7.715], [0.025, 7.146, 11.075], [1.073, 1.298, 6.186], [7.347, 1.272, 17.299], [5.359, 2.829, 12.704], [0.83, 5.576, 19.274], [2.619, 8.815, 23.383], [1.148, 8.818, 21.99], [5.22, 3.227, 20.137], [9.119, 8.826, 21.783], [2.62, 1.814, 23.383], [8.491, 8.8, 19.687], [9.211, 8.474, 15.711], [2.436, 4.933, 18.367], [1.473, 0.067, 23.804], [1.978, 3.143, 13.097], [2.62, 5.312, 23.381], [0.036, 3.565, 22.268], [5.536, 4.675, 17.788], [7.873, 5.317, 23.367], [3.918, 7.064, 23.753], [5.282, 7.066, 22.278], [3.591, 1.518, 19.733], [3.916, 0.065, 23.758], [1.676, 9.902, 17.393], [2.225, 2.272, 18.512], [2.379, 7.585, 19.273], [9.119, 1.816, 21.785], [7.858, 3.111, 19.442], [1.151, 5.314, 21.984], [5.28, 0.066, 22.28], [6.115, 5.148, 15.837], [7.918, 0.346, 14.932], [2.698, 10.231, 19.831], [2.826, 2.463, 15.905], [3.865, 8.82, 21.797], [8.096, 5.35, 16.092], [5.288, 7.033, 20.178], [10.457, 7.38, 20.137], [7.955, 0.314, 19.734], [6.395, 8.817, 21.984], [5.284, 3.565, 22.277], [8.658, 6.993, 17.032], [10.355, 6.096, 17.691], [6.397, 1.814, 21.991], [7.362, 9.158, 17.604], [0.038, 7.066, 22.266], [1.069, 9.144, 19.179], [9.17, 7.069, 23.736], [6.727, 0.064, 23.802], [7.872, 8.817, 23.369], [9.123, 5.318, 21.782], [3.674, 3.746, 17.378], [1.472, 3.566, 23.804], [9.168, 0.069, 23.746], [3.869, 1.813, 21.797], [10.07, 1.431, 17.795], [8.926, 0.009, 16.59], [4.689, 8.738, 17.857], [7.874, 1.815, 23.373], [0.034, 0.069, 22.27], [3.917, 3.561, 23.753], [6.507, 1.653, 19.131], [9.523, 1.967, 19.651], [6.397, 5.317, 21.983], [6.728, 3.569, 23.798], [1.475, 7.063, 23.799], [7.865, 6.948, 19.012], [9.168, 3.567, 23.738], [4.06, 8.554, 19.692], [3.869, 5.312, 21.797], [1.437, 1.262, 16.87], [1.151, 1.817, 21.988], [6.729, 7.068, 23.797], [10.482, 0.076, 20.204], [2.126, 4.258, 11.334], [2.264, 7.364, 15.984], [5.207, 0.171, 20.11], [5.744, 3.211, 15.343], [6.113, 1.218, 15.637], [0.074, 3.705, 20.042], [0.695, 1.413, 13.354], [4.747, 1.821, 17.996], [0.106, 0.848, 15.374], [9.731, 9.006, 18.186], [6.49, 5.205, 19.576], [3.879, 5.012, 15.797], [6.823, 8.701, 13.382], [3.837, 3.685, 14.09], [3.686, 1.241, 11.427], [9.86, 7.546, 12.444], [8.065, 4.069, 12.704], [8.836, 8.939, 13.65]]}, "structure_after_r2SCAN": {"cell_angstrom": [10.5, 10.5, 29.0], "elements": "O O Si O Si O Si O O O O Si O Si O O Si O O O O O O Si O O O O Si O O O Si Si Si O O Si O O Si O Si O O Si Si O O Si O Si Si O Si Si O O O O O O O O O O O Si O O Si Si O O Hf Hf O O O Hf Hf O O O O Hf Hf O Hf O Hf Hf O O O O O O O Hf Hf O O O O O O O O O Hf Hf O O O Hf Hf O O Hf O Hf O O O O Hf O Hf Hf O Hf Hf O O O O O Hf O Hf O O O Lu Rb O O Lu O Lu O O O Lu O O Lu O O Rb Lu", "tags": "000011001110110101010000001100001000010110110011101011110100011001001010111221221112122122212111212211112111122112121222212221112221122212121221111111111111111111", "positions_angstrom": [[2.664, 7.051, 7.413], [5.564, 3.476, 7.884], [6.219, 0.589, 6.914], [2.446, 10.055, 8.824], [5.153, 6.562, 12.862], [8.235, 0.244, 10.456], [6.163, 3.412, 6.383], [1.375, 8.033, 5.38], [2.281, 10.47, 13.08], [6.31, 5.768, 13.665], [3.914, 9.172, 11.361], [8.824, 4.387, 7.202], [5.731, 7.241, 11.444], [5.024, 2.294, 11.267], [7.292, 1.156, 8.026], [9.917, 2.147, 11.622], [5.41, 6.345, 5.89], [4.11, 7.401, 9.549], [6.736, 7.254, 5.581], [0.138, 0.179, 9.813], [0.376, 8.959, 7.631], [8.032, 5.595, 7.881], [9.531, 3.603, 8.442], [0.558, 3.048, 8.464], [3.46, 4.846, 8.462], [6.916, 9.828, 6.179], [4.73, 7.864, 13.825], [6.097, 1.662, 10.244], [0.179, 8.973, 6.033], [4.008, 6.889, 5.196], [3.392, 2.081, 8.484], [5.607, 4.732, 5.566], [9.696, 0.667, 11.06], [7.649, 8.38, 6.372], [3.836, 6.4, 8.34], [9.908, 4.815, 6.061], [5.872, 1.86, 5.917], [3.656, 10.452, 12.327], [5.21, 6.528, 7.489], [0.883, 8.227, 10.102], [6.492, 8.759, 16.797], [7.77, 8.082, 7.982], [5.016, 8.381, 10.511], [9.197, 6.821, 10.022], [9.162, 8.438, 5.734], [3.307, 0.58, 7.862], [8.382, 6.861, 8.738], [6.933, 7.329, 16.236], [10.084, 10.321, 12.377], [0.934, 4.253, 5.955], [0.913, 5.811, 11.1], [4.21, 3.451, 8.748], [6.913, 0.44, 9.605], [4.916, 10.494, 13.383], [0.945, 9.495, 9.105], [5.71, 9.179, 13.933], [0.987, 2.714, 5.334], [4.401, 3.56, 10.363], [1.383, 4.032, 7.485], [1.86, 5.415, 5.322], [4.829, 0.07, 7.61], [1.29, 3.154, 9.859], [5.931, 9.668, 15.508], [2.594, 0.757, 6.407], [7.766, 3.491, 6.402], [3.908, 5.547, 12.605], [0.278, 0.039, 5.526], [2.464, 6.873, 5.793], [6.06, 9.481, 9.79], [0.528, 1.597, 7.715], [0.101, 7.158, 11.058], [1.073, 1.298, 6.186], [8.016, 1.555, 17.238], [5.538, 2.872, 12.624], [1.453, 5.804, 19.164], [3.254, 9.02, 23.256], [1.783, 9.023, 21.862], [5.82, 3.407, 19.989], [9.754, 9.031, 21.655], [3.256, 2.018, 23.255], [9.052, 8.957, 19.592], [9.714, 8.595, 15.64], [3.029, 5.105, 18.263], [2.108, 0.271, 23.676], [2.223, 3.206, 13.058], [3.255, 5.516, 23.253], [0.672, 3.769, 22.14], [6.11, 4.864, 17.645], [8.508, 5.521, 23.24], [4.553, 7.269, 23.626], [5.918, 7.27, 22.15], [4.224, 1.663, 19.605], [4.552, 0.269, 23.631], [2.219, 10.07, 17.258], [2.867, 2.417, 18.382], [2.912, 7.719, 19.194], [9.755, 2.02, 21.658], [8.484, 3.318, 19.37], [1.786, 5.519, 21.857], [5.916, 0.27, 22.152], [6.636, 5.294, 15.67], [8.35, 0.42, 14.916], [3.321, 10.373, 19.664], [3.4, 2.605, 15.809], [4.5, 9.024, 21.67], [8.622, 5.469, 15.958], [5.906, 7.223, 20.06], [11.001, 7.61, 20.002], [8.586, 0.488, 19.64], [7.03, 9.021, 21.856], [5.919, 3.769, 22.149], [9.22, 7.088, 16.9], [10.951, 6.274, 17.575], [7.032, 2.018, 21.863], [7.8, 9.412, 17.492], [0.673, 7.27, 22.138], [1.626, 9.34, 19.056], [9.805, 7.273, 23.608], [7.362, 0.268, 23.674], [8.507, 9.022, 23.241], [9.758, 5.522, 21.655], [4.265, 3.917, 17.295], [2.108, 3.77, 23.676], [9.803, 0.273, 23.618], [4.504, 2.017, 21.669], [10.683, 1.632, 17.705], [9.464, 0.19, 16.527], [5.194, 8.768, 17.715], [8.51, 2.019, 23.246], [0.67, 0.273, 22.143], [4.552, 3.766, 23.625], [7.16, 1.836, 19.063], [10.171, 2.196, 19.542], [7.032, 5.521, 21.855], [7.363, 3.774, 23.671], [2.11, 7.268, 23.671], [8.425, 7.114, 18.84], [9.803, 3.772, 23.611], [4.611, 8.679, 19.564], [4.504, 5.516, 21.669], [1.987, 1.428, 16.75], [1.786, 2.021, 21.861], [7.364, 7.272, 23.669], [11.143, 0.308, 20.078], [2.304, 4.323, 11.31], [2.725, 7.486, 15.883], [5.832, 0.352, 19.992], [6.26, 3.358, 15.216], [6.58, 1.401, 15.754], [0.724, 3.914, 19.922], [0.882, 1.498, 13.252], [5.409, 1.95, 17.846], [0.567, 1.019, 15.312], [10.256, 9.228, 18.083], [7.075, 5.382, 19.438], [4.391, 5.151, 15.7], [7.059, 8.901, 13.182], [4.167, 3.759, 14.051], [3.795, 1.257, 11.366], [9.894, 7.531, 12.408], [8.397, 4.362, 12.302], [9.05, 9.044, 13.652]]}, "run_times": ["melt and quench of 2 cells with the learned potential PET-MAD, 64 runs (162 atoms): 2,003 to 5,338 s each on 4 vCPUs (AMD EPYC, Intel Xeon).", "r²SCAN relaxation, 128 runs (162 atoms): 145 to 901 s each on 16 vCPUs (AMD EPYC, Intel Xeon).", "HSE06 single point, 4 runs (162 atoms): 586 to 920 s each on 16 vCPUs (AMD EPYC, Intel Xeon)."]}